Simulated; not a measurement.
{"formula": "K2NaCuF6", "space_group": "Fm-3m", "property": "band gap", "method": {"name": "HSE06, without phonons or spin–orbit coupling", "program": "dft", "known_error": "In our tests on 44 magnetic insulators of 3d metals, HSE06 missed the measured gap, mostly an edge of absorption, by 0.7 eV on average, and was usually too wide."}, "notes": ["Whether the gap is direct is judged in the zone of the magnetic cell, which is twice as large as the crystal's primitive cell and folds its bands.", "Excitations within a partly filled d shell can absorb light far below this gap.", "The remaining notes are on the crystal's structure and ground state.", "r²SCAN can choose the wrong magnetic order, or give one to a crystal that really has none."], "structure": {"cell": {"a": 8.187}, "sites": [["K", "8c", 0.25, 0.25, 0.25], ["Na", "4a", 0, 0, 0], ["Cu", "4b", 0.5, 0.5, 0.5], ["F", "24e", 0.2695, 0, 0]], "relaxed_in": "r²SCAN", "starting_structure": "a calculated one from the Materials Project"}, "values": {"band_gap_eV": 4.17, "gap_type": "indirect", "least_direct_gap_eV": 4.21}, "ground_state": {"method": "r²SCAN", "program": "dft", "energy_above_hull_meV_per_atom": 0, "band_gap_eV": 2.12, "magnetic_order": "antiferromagnetic"}, "run_times": {"this_property": ["HSE06 single point with band energies (20 atoms, 32 k-points, bands at 1 k-point, spin-polarised): 39 s on 16 vCPUs (AMD EPYC)."]}}